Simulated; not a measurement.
{"formula": "Na4PaNp3N8", "space_group": "R-3m", "property": "magnetic ground state among collinear orders", "method": {"name": "r²SCAN", "program": "dft", "known_error": "On compounds of Ce, Yb and the actinides in our tests, it told rightly whether a magnet has a net moment or is an antiferromagnet in 29 of 41, and gave moments to 30 of 43 that have no magnetic order."}, "notes": ["The moments are spins alone, and a site's is that within a sphere whose radius is about 0.4 of its atom's shortest bond.", "A label such as N1 counts that element's sites, in the structure's order.", "The values with spin–orbit coupling rest on a further run, with no atom moved and the spins started along c. All the others leave it out. A small change in an actinide's spin doesn't show that the coupling matters little.", "The polarisation is averaged over about 0.1 eV.", "Few compounds of Pa have been made, so a missing competing phase is likelier than usual.", "A partly filled 5f shell has several states in r²SCAN, and a calculation can end in one that is up to 0.1 eV per atom above the lowest, with another gap and another ranking of the magnetic orders. In our tests, r²SCAN's volumes for metals with moments on uranium, plutonium or americium ran from 6% too small to 15% too large.", "The moments on neptunium are the spins alone, without the orbital moment, which opposes the spin and is usually as large or larger. The real moments on neptunium, and their order, may be quite different, and in many such metals they vanish.", "The ground state's two gaps alone don't show whether spin–orbit coupling has inverted the bands.", "r²SCAN can give a metal moments that are too large, or that the real one lacks, and can choose the wrong order."], "caution": "Some of these results are doubtful; see the notes after them.", "structure": {"cell": {"a": 7.024, "c": 16.831}, "sites": [["Na", "3a", 0, 0, 0], ["Na", "9e", 0.5, 0, 0], ["Pa", "3b", 0, 0, 0.5], ["Np", "9d", 0.5, 0, 0.5], ["N", "6c", 0, 0, 0.2277], ["N", "18h", 0.1647, 0.8353, 0.1055]], "relaxed_in": "r²SCAN", "starting_structure": "a calculated one from the Alexandria database"}, "values": {"magnetic_order": "ferromagnetic", "kind_of_order_is_decided_in_this_method": false, "net_moment_μB_per_formula_unit": 6.0, "magnetisation_T": 0.29, "site_moments_μB": {"Np": 2.0, "N1": -0.18, "N2": -0.12}, "spin_polarisation_at_fermi_level_percent": 100, "whole_band_gap_of_the_insulating_spin_eV": 2.48, "with_spin_orbit": {"sizes_of_spin_moments_μB": {"Np": 1.82, "N": 0.12}, "net_spin_moment_μB_per_formula_unit": 5.61}, "without_it_on_the_same_k_points": {"sizes_of_spin_moments_μB": {"Np": 1.99, "N": 0.13}, "net_spin_moment_μB_per_formula_unit": 6.0}, "list_of_orders": [{"order": "parallel spins", "energy_meV_per_magnetic_atom": 0}, {"order": "spins opposed in none of the Np–Np pairs at 3.51 Å, all at 5.97 Å and none at 6.08 Å", "energy_meV_per_magnetic_atom": 0.2}, {"order": "spins opposed in 1/3 of the Np–Np pairs at 3.51 Å, 2/3 at 5.97 Å and 2/3 at 6.08 Å", "energy_meV_per_magnetic_atom": 52}, {"order": "spins opposed in 1/3 of the Np–Np pairs at 3.51 Å, 1/3 at 5.97 Å and 2/3 at 6.08 Å", "energy_meV_per_magnetic_atom": 52}]}, "ground_state": {"method": "r²SCAN", "program": "dft", "energy_above_hull_meV_per_atom": 28}, "notes_on_the_results": {"notes": ["By their coarse meshes of k-points, the list's energies can be several meV off.", "The magnetic order is undecided, since the lowest states are too close to rank with confidence. One of them has opposed spins and no net moment, and the values are for another.", "This is the lowest state found from nine collinear starts. The list's distances and energies, per Np, are from rougher runs with fewer k-points, on the structure relaxed from parallel spins. With the full k-points, and relaxed only where that promised a gain, the best other state lies 0.1 meV per Np higher. The list leaves out further states, from +118 up.", "It is a half-metal, with its gap in the minority spin. DFT can miss strong correlation in the 5f bands of protactinium and neptunium, so the real states at the Fermi level may be quite different.", "The ground state's bands, in r²SCAN, touch or overlap only slightly, and that functional can close a real gap."]}}